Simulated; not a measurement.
{"formula": "Li3YBi2Se6", "space_group": "C2/m", "property": "band gap", "method": {"name": "HSE06, without phonons or spin–orbit coupling, but for the values that name the coupling", "program": "dft", "known_error": "In our tests on 56 compounds of Tl, Pb or Bi, HSE06 without spin–orbit coupling missed the measured gap by 0.5 eV on average, and was usually too wide."}, "notes": ["HSE06's band edges were sought on its k-mesh, at points where the ground state's bands lie at or near their edges, and where its own levels pointed to a narrower gap. So a place that symmetry doesn't fix is usually taken from those bands, and is only rough.", "The change that spin–orbit coupling makes to the gap is from HSE06 made self-consistent with it.", "In our tests on 16 gaps under 4 eV, HSE06 with the coupling was 0.2 eV narrower than measured on average, and it can be 1 eV narrower in an ionic crystal.", "Coordinates of k are in the reciprocal axes of the conventional cell."], "structure": {"cell": {"a": 7.114, "b": 12.345, "c": 6.974, "beta": 109.79}, "sites": [["Li", "2a", 0, 0, 0], ["Li", "4g", 0, 0.3211, 0], ["Y", "2d", 0, 0.5, 0.5], ["Bi", "4h", 0, 0.1652, 0.5], ["Se", "4i", 0.2579, 0, 0.7581], ["Se", "8j", 0.2492, 0.3366, 0.7582]], "relaxed_in": "r²SCAN", "starting_structure": "a calculated one from the Alexandria database"}, "values": {"band_gap_eV": 2.24, "gap_type": "indirect", "valence_top_at": "zone-boundary point k = (0, 1, 0)", "conduction_bottom_at": "near k = (0, 0, 0.25)", "least_direct_gap_eV": 2.52, "least_direct_gap_at": "zone-boundary point k = (0, 1, 0)", "band_gap_with_spin_orbit_eV": 1.59, "least_direct_gap_with_spin_orbit_eV": 1.99}, "ground_state": {"method": "r²SCAN", "program": "dft", "energy_above_hull_meV_per_atom": 4, "band_gap_eV": 2.04, "band_gap_with_spin_orbit_eV": 1.38, "magnetic_order": "none"}, "run_times": {"this_property": ["HSE06 single point with band energies, 2 runs (12 atoms): 19 s (36 k-points, bands at 5 k-points) and 22 s (18 k-points, bands at 2 k-points) on 16 vCPUs.", "HSE06+SOC single point with band energies (12 atoms, 18 k-points, bands at 2 k-points): 2.6 min on 16 vCPUs (Intel Xeon).", "Together these used 53 vCPU-minutes."]}}